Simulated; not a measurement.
{"formula": "Mg2Rh3Te", "space_group": "P-3m1", "property": "optical response and colour of a metal", "method": {"name": "r²SCAN", "program": "dft", "known_error": "In our tests on 21 metals, its reflectance near 633 nm missed the measured one by 4 percentage points in the median, but by 19 to 28 in copper, TiN and AuAl₂, and in an earlier test by 38 in VN."}, "notes": ["The spectrum is that of independent particles, without local fields or spin–orbit coupling. The free electrons' damping isn't calculated, but taken as 0.1 eV. The transitions between bands are smeared by 0.1 eV, and their lifetimes, which would smooth peaks and dips, are left out.", "A reflectance is a flat surface's at normal incidence, and the colour is that of its mirror reflection in daylight. They and ε are means over polarisations. The film is free-standing and has that mean ε, and the sunlight is AM1.5G. The sphere is far smaller than the wavelength, and a value for a range is a mean over photon energy.", "These are the figures of the magnetic order that is given, and can change much with that order. The plasma energy and colour can be far off if the moments are false.", "The lowest plasmon is taken as the first energy at which ε₁ rises through zero with an ε₂ under 2, or under 5 if that zero is sharp. The strongest peak of energy loss can lie far higher. Over 8 eV ε₁ often grazes zero, so the plasmon can be many eV wide, and another zero could have counted. Its energy hasn't been tested against measurement.", "The remaining notes are on the crystal's structure and ground state.", "The magnetic orders were compared without spin–orbit coupling, which is strong on Rh, and can change which is lowest."], "caution": "The crystal's structure or ground state is in some doubt; see the notes after the results.", "values": {"unscreened_plasma_energy_of_free_electrons_eV": 3.51, "least_unscreened_plasma_energy_over_polarisations_eV": 3.43, "polarisation_of_plasmon_and_onset": "none, as they are those of the mean ε", "lowest_plasmon_eV": 17.66, "interband_onset_eV": null, "reflectance_percent": {"450 nm": 47, "550 nm": 52, "633 nm": 51, "650 nm": 51}, "permittivity_at_633_nm": {"ε1": 1.6, "ε2": 19}, "interband_ε2": {"0.5 eV": 41, "0.75 eV": 36, "1 eV": 30, "1.25 eV": 28, "1.5 eV": 25, "2 eV": 19, "3 eV": 12, "5 eV": 7.7}, "colour_CIELAB": {"L*": 77, "a*": -2, "b*": 4, "C*": 4}, "sunlight_absorbed_by_an_opaque_piece_percent": 45, "daylight_through_a_10_nm_film_percent": 25, "width_of_hyperbolic_range_eV": 0.0, "absorption_of_a_small_sphere_in_water_um2_per_um3": {"400 to 700 nm": 17, "700 to 1350 nm": 5.5}, "mean_interband_ε2_from_800_to_2500_nm": 32}, "structure": {"cell": {"a": 4.464, "c": 5.409}, "sites": [["Mg", "2d", "1/3", "2/3", 0.1478], ["Rh", "1a", 0, 0, 0], ["Rh", "2d", "1/3", "2/3", 0.6549], ["Te", "1b", 0, 0, 0.5]], "relaxed_in": "r²SCAN", "starting_structure": "a calculated one from the Open Quantum Materials Database"}, "ground_state": {"method": "r²SCAN", "program": "dft", "energy_above_hull_meV_per_atom": 81, "magnetic_order": "ferromagnetic"}, "notes_on_the_results": {"notes": ["The free electrons' plasma energy is 3.51 eV (3.4 across c and 3.7 along c). The mean ε₁ first rises through zero at 0.76 eV, but with an ε₂ of 38 that is too damped to count as a plasmon. The lowest zero that is sharp, or has little loss, is the plasmon at 17.66 eV.", "Up to 8 eV, the mean ε₂ of the transitions between bands has a local peak of 8.7 at 4.7 eV. It is already over 1 at 0.3 eV, the lowest energy that is looked at, so no onset is given. A clear window, in which it stays under 1 just above the plasmon, is looked for only where the plasmon lies under 5 eV.", "At 633 nm, depending on the polarisation, it reflects 52% across c and 49% along c, a contrast of 3 points.", "The absorption of a small sphere of it in water has no strong, clear peak between 0.5 and 5 eV, but rises to 58 μm² per μm³ by 5 eV. The sphere's plasmon needs ε₁ near −3.5 and a small ε₂.", "From 6.41 eV to 7.80 eV, ε₁ is negative for one polarisation and positive for another, and that is the widest of several such stretches. But to count as hyperbolic it has to be larger in size than ε₂ in both, and no such range is 0.05 eV wide. Within that stretch it comes nearest at 6.68 eV, where ε is 1.2 + 5.8i across c and −0.80 + 6.6i along c.", "The remaining notes are on the crystal's structure and ground state.", "DFT often gives a metal weak moments that the real one lacks, so this one's may not be real."]}, "run_times": {"this_property": ["r²SCAN single point with independent-particle optics (6 atoms, 972 k-points, 89 bands, k·p interpolation between the k-points, spin-polarised): 2.2 min on 4 vCPUs (AMD EPYC)."]}}